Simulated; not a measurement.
{"formula": "Cr3B4", "space_group": "Immm", "property": "phonon-limited electrical resistivity", "method": {"name": "An attempt at harmonic phonons and their coupling to each spin's electrons by linear response in PBEsol, without spin–orbit coupling", "program": "dft", "known_error": "It leaves out magnons and disorder of the spins, and in our tests it gave 0.24 to 0.79 times the measured resistivities of seven magnets that are ordered at 300 K, and Fe's current a polarisation of 21%, against 77% measured in a film (arXiv:2412.20531)."}, "notes": ["It's in PBEsol since the DFT code's linear response in r²SCAN doesn't take magnets.", "The remaining notes are on the crystal's structure and ground state.", "r²SCAN puts the magnetic metals Cr, Fe and Co too low in energy beside many of their compounds, so one that has been made can seem unstable, most of all where that element is among its competing phases.", "r²SCAN can give a metal moments that are too large, or that the real one lacks, and can choose the wrong order."], "caution": "The crystal's structure or ground state is in some doubt; see the notes after the results.", "values": {"resistivity_300K_microohm_cm": null}, "structure": {"cell": {"a": 2.913, "b": 3.066, "c": 12.849}, "sites": [["Cr", "2a", 0, 0, 0], ["Cr", "4j", 0.5, 0, 0.1853], ["B", "4i", 0, 0, 0.4337], ["B", "4j", 0.5, 0, 0.3592]], "relaxed_in": "r²SCAN", "starting_structure": "a measured one from the Crystallography Open Database"}, "ground_state": {"method": "r²SCAN", "program": "dft", "energy_above_hull_meV_per_atom": 11, "magnetic_order": "antiferromagnetic"}, "notes_on_the_results": {"notes": ["No value is given. PBEsol loses its moments, so the response would be of another state than the ground state's. Either state may be the real one.", "The remaining notes are on the crystal's structure and ground state.", "In its magnetic order, a distortion strains the crystal by up to 0.5%, which is averaged out in the structure that is given."]}, "run_times": {"this_property": ["PBEsol single point (14 atoms, 96 k-points, spin-polarised): 15 s on 4 vCPUs (AMD EPYC).", "PBEsol single point, 2 runs (14 atoms, 972 k-points): 8 s and 11 s (spin-polarised) on 16 vCPUs (AMD EPYC).", "PBEsol relaxation, 2 runs (14 atoms): 9 s (405 k-points, 4 steps) and 16 s (384 k-points, spin-polarised, 8 steps) on 16 vCPUs (AMD EPYC).", "Together these used 13 vCPU-minutes."]}}